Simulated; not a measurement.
{"formula": "YbIrSb", "space_group": "Pnma", "property": "plasma frequency and Fermi velocity", "method": {"name": "r²SCAN", "program": "The DFT code and BoltzTraP2 26.3.1", "known_error": "In our tests on 28 metals, its plasma frequencies missed the measured ones by 13% in the median and were mostly too high, most of all in the magnets Fe and FeSn, at 1.7 and 2.6 times the measured."}, "notes": ["BoltzTraP2 interpolated the bands from 959 irreducible k-points. The sums over the Fermi surface are at 300 K, without spin–orbit coupling. The plasma frequency is Drude's, unscreened. All electrons are taken to have one mean free path λ, which isn't calculated. Correlations that make electrons heavier are left out.", "These are the figures of the magnetic order that is given, and can change much with that order.", "The remaining notes are on the crystal's structure and ground state.", "r²SCAN binds trivalent Yb too weakly, by about 0.6 eV for each Yb atom beyond its usual error, and divalent YbCl₂ by 0.4, in our tests against measurement. It also puts Yb's filled 4f levels too high, which narrows the gap of a compound of divalent Yb or closes it."], "caution": "The crystal's structure or ground state is in some doubt; see the notes after the results.", "values": {"plasma_frequency_eV": 2.98, "rms_fermi_velocity_1e5_m_per_s": 2.16, "resistivity_times_mean_free_path_1e-16_ohm_m2": 16.9, "lowest_plasma_frequency_eV": 2.55, "highest_plasma_frequency_eV": 3.52, "resistivity_times_mean_free_path_along_best_axis_1e-16_ohm_m2": 12.6, "resistivity_times_mean_free_path_along_worst_axis_1e-16_ohm_m2": 27.5, "spin_polarisation_of_current_percent": 42}, "structure": {"cell": {"a": 7.158, "b": 4.539, "c": 7.771}, "sites": [["Yb", "4c", 0.0129, 0.25, 0.1956], ["Ir", "4c", 0.2965, 0.25, 0.9106], ["Sb", "4c", 0.1813, 0.25, 0.5866]], "relaxed_in": "r²SCAN", "starting_structure": "a calculated one from the Materials Project"}, "ground_state": {"method": "r²SCAN", "program": "dft", "energy_above_hull_meV_per_atom": 0, "magnetic_order": "ferromagnetic", "kind_of_order_is_decided_in_this_method": false}, "notes_on_the_results": {"notes": ["The plasma frequency is 3.52 eV along b, 2.79 along a and 2.55 along c, with a root mean square of 2.98.", "The resistivity times λ is 12.6 × 10⁻¹⁶ Ω m² along b, 16.2 along a and 27.5 along c, with a harmonic mean of 16.9.", "The mean plasma frequency is 2.51 eV for the majority spin and 1.61 eV for the minority spin, which add in squares. In these sums the two spins have 0.27 and 1.27 states per eV and atom, with root-mean-square velocities of 4.38 and 1.28 × 10⁵ m/s. With one relaxation time, the current's spin polarisation is 42%, in favour of the majority spin.", "The remaining notes are on the crystal's structure and ground state.", "The magnetic order is undecided, since the lowest states are too close to rank with confidence. DFT often gives a metal weak moments that the real one lacks, so this one's may not be real.", "Spin–orbit coupling takes the ground state's density of states at the Fermi level from 1.48 to 2.21 per eV per atom. So large a change may come from a sharp peak, and is then unreliable.", "Spin–orbit coupling takes the ground state's largest spin moment from 0.28 to 0.19 μB."]}, "run_times": {"this_property": ["r²SCAN single point with band energies, 9 runs (12 atoms, 360 k-points, spin-polarised): from 2.6 min (bands at 69 k-points) to 3.6 min (bands at 320 k-points) on 16 vCPUs (AMD EPYC), summing to 29 min.", "BoltzTraP2, band interpolation and Boltzmann transport, 4 runs (12 atoms): from 7 s (31 bands, 69 irreducible k-points) to 17 s (33 bands, 959 irreducible k-points) on 4 vCPUs (Intel Xeon), summing to 47 s.", "Together these used 7.9 vCPU-hours."]}}